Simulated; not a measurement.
{"subject": "Segregation of Zr to the coincidence interface of Mo(110) with bcc Ta(110)", "series": ["Guests at the coincidence interface of Mo(110) with bcc Ta(110), in which the guest changes", "Zr at the interfaces of Mo (bcc), in which the other material or the faces that meet changes"], "method": "Plane-wave PAW r²SCAN, at a cutoff of 450 eV, with no spin–orbit coupling, zero-point energy or entropy. The periodic cell has 87 sites and one guest for every 0.63 nm² of the interface, 8.2 Å from its images. Its size is fixed, and its second interface, whose atoms are held, is 13.6 Å away across the Mo. The learned potential PET-MAD proposed forms at the interface from 34 starts. r²SCAN relaxed 10 of those forms, mostly the likeliest to be lowest. The perfect crystal, in a cell of 128 sites, was searched likewise. The starts had the guest both on sites and in holes, and an atom that it replaces goes to the perfect crystal. The interface has more symmetry than the whole cell, so some of the forms that were relaxed may be near copies. Only the lowest of any that match is listed. A guest beside a vacancy wasn't tried, and a large one may lie lower there. Nor was it tried on the sites of the Ta or inside that, where it may lie lower. Relaxations ran to 0.015 eV/Å, looser than the program's default, on 6 k-points with a Gaussian smearing of 0.25 eV. Each energy is a single point on 38 k-points, at a smearing of 0.15 eV, with a search for lower electronic states, extrapolated to no smearing. In those the program solves a few k-points and interpolates to the rest, which isn't its default, and the search's trials take a coarser mesh. The other cells' meshes are about as dense. The other methods are such single points on r²SCAN's lowest structures, scaled to their own volume of Mo: PBEsol (300 eV, lengths × 0.9932) and RPBE (300 eV, lengths × 1.008). Neighbours are an element's atoms up to 1.25 times as far as its nearest. A segregation energy is a form's energy less that of the guest's lowest form in the perfect crystal, so a negative one means that the interface binds it. Whether the guest would dissolve or precipitate isn't tested.", "known_errors": "In our tests on 6 cases at interfaces, twice the area moved the lowest segregation energy by 0.04 eV on average (8% of the mean size, and at most 0.11 eV), and the change in the work of separation by 0.07 eV on average (8% of the mean size, and at most 0.18 eV). Harder searches on other potentials found a form over 0.05 eV lower, in the bulk or at the interface, in none of 20 random cases, and on the faces in 4 of 20. None of those tests had a compound wire or SiO2. ", "lab_check": "Too few measurements could be compared to pass or fail our segregation energies at interfaces. Against the only one, a loosely measured enthalpy at Al's interface with Al₂O₃, r²SCAN bound the guest too weakly, by 57% of the measured size.", "clean_interface": {"method": "r²SCAN", "surface_cells_of_wire_and_partner": [9, 8], "angle_between_their_shortest_lattice_vectors_deg": 19.5, "wire_strain_percent": 0, "partner_principal_strains_percent": [1.1, 1.1], "wire_thickness_A": 13.6, "partner_thickness_A": 9.3, "wire_atoms_in_a_full_layer": 9, "wire_atoms_added_at_the_interface": 1, "wires_outer_layers": [{"atoms": 1, "spacing_from_the_partners_first_layer_A": 0.08}, {"atoms": 9, "spacing_from_the_partners_first_layer_A": 2.32}], "pairs_across_the_interface": {"Mo-Ta": {"shortest_A": 2.66, "within_3.89_A": {"pairs_per_nm2": 64.9, "mean_A": 3.0}}}, "work_of_separation_J_m2": 5.29, "parted_face": "The faces keep the interface's own arrangement or number of atoms, so they aren't both perfect.", "work_of_adhesion_against_a_perfect_face_J_m2": 5.01, "work_of_parting_one_layer_within_the_wire_J_m2": 6.02, "found_by": "learned potentials' searches over translations and the number of the wire's atoms, with the lowest forms relaxed in r²SCAN. The orientation and termination were chosen, and the interface was kept sharp."}, "doubts": ["Some of these results are doubtful; see the notes after them."], "in_the_perfect_crystal": [{"form": "in place of Mo", "r²SCAN": {"site_without_the_guest": {"neighbours": "14 Mo at a mean 2.91 Å", "Voronoi_volume_A3": 15.6}, "guest_to_neighbours_A": {"Mo": [2.78, 2.78, 2.78, 2.78, 2.78, 2.78, 2.78, 2.78, 3.17, 3.17, 3.17, 3.17, 3.17, 3.17]}, "guest_Voronoi_volume_A3": 16.4, "largest_move_of_the_host_A": 0.05, "guest_Bader_charge_e": 1.2, "guest_Hirshfeld_moment_muB": 0.0}, "PBEsol": {"guest_Hirshfeld_moment_muB": 0.0}, "RPBE": {"guest_Hirshfeld_moment_muB": 0.0}}], "at_the_interface": [{"form": "in place of Mo, 3.5 Å from the plane (the tightest site)", "r²SCAN": {"site_without_the_guest": {"neighbours": "14 Mo at a mean 2.90 Å", "Voronoi_volume_A3": 15.5}, "guest_to_neighbours_A": {"Mo": [2.76, 2.76, 2.78, 2.78, 2.78, 2.78, 2.78, 2.78, 3.16, 3.16, 3.16, 3.17, 3.17, 3.18]}, "guest_Voronoi_volume_A3": 16.3, "largest_move_of_the_host_A": 0.07, "guest_Bader_charge_e": 1.18, "guest_Hirshfeld_moment_muB": 0.0, "segregation_energy_eV": 0.13}, "PBEsol": {"guest_Hirshfeld_moment_muB": 0.0}, "RPBE": {"guest_Hirshfeld_moment_muB": 0.0}}, {"form": "in place of Mo, 1.0 Å from the plane, towards the Ta (the roomiest site)", "r²SCAN": {"site_without_the_guest": {"neighbours": "4 Mo at a mean 2.96 Å and 7 Ta at a mean 2.81 Å", "Voronoi_volume_A3": 16.6}, "guest_to_neighbours_A": {"Ta": [2.72, 2.75, 2.76, 2.8, 2.81, 2.95, 3.23], "Mo": [2.79, 2.9, 3.25, 3.26]}, "guest_Voronoi_volume_A3": 17.9, "largest_move_of_the_host_A": 0.2, "guest_Bader_charge_e": 0.85, "guest_Hirshfeld_moment_muB": 0.0, "segregation_energy_eV": 0.8}}], "lowest_form": {"segregation_energy_eV": {"r²SCAN": 0.13, "PBEsol": 0.11, "RPBE": 0.14}, "agreement": "The methods agree on the sign. In r²SCAN, PBEsol and RPBE the guest prefers the bulk. They span 0.03 eV, or 21% of the largest."}, "cohesion": {"method": "The cell is parted between its two materials by 13 Å of vacuum, with a dipole correction, and relaxed. The change in the work of separation is the guest's energy on the faces less that in its lowest form at the interface (Rice and Wang's measure), so a positive one strengthens it and a negative one embrittles it. This is ideal brittle parting, with no plasticity, and it matters only as far as the guest gathers there. r²SCAN relaxed 5 of the potential's forms on the faces. The two materials stay joined at the cell's second interface.", "lab_check": "This sort missed its lab check, of the sign of a guest's effect on adhesion. With the guest in the lowest form that counted on either face, r²SCAN (in some cases r²SCAN+rVV10) had the right sign in 12 of 13 cases where it lowers a measured adhesion, and in 6 of 11 where it raises one (3 of 11 before we found values on oxides' faces unsound, and stopped counting them). With the guest kept on the wire's face those were 9 of 13 and 9 of 11. Most of the measurements are loose, and a bare face can be far more reactive than a real one.", "with_the_guest_on_the_face_of_the_wire": {"form": "in place of Mo, 1.4 Å beneath the outermost plane of the face of Mo, which is only of adatoms, though open to the vacuum", "r²SCAN": {"site_without_the_guest": {"neighbours": "10 Mo at a mean 2.87 Å"}, "guest_off_that_site_A": 0.4, "guest_to_neighbours_A": {"Mo": [2.8, 2.82, 2.83, 2.85, 2.98, 3.0, 3.17, 3.18, 3.33, 3.37]}, "largest_move_of_the_host_A": 0.19, "guest_Bader_charge_e": 1.1, "guest_Hirshfeld_moment_muB": 0.0, "change_in_work_function_eV": -0.08, "segregation_energy_eV": -1.01}, "PBEsol": {"guest_Hirshfeld_moment_muB": 0.0}, "RPBE": {"guest_Hirshfeld_moment_muB": 0.0}, "change_in_work_of_separation_eV_per_guest": {"r²SCAN": -1.14, "PBEsol": -1.08, "RPBE": -1.02}, "at_this_coverage": {"r²SCAN": {"J_m2": -0.29, "percent_of_the_clean_work": -5.5}}, "agreement": "The methods agree on the sign. In r²SCAN, PBEsol and RPBE it lowers the work of separation of the interface. They span 0.12 eV, or 11% of the largest."}, "with_the_guest_on_the_face_of_the_other_material": {"form": "added, 2.0 Å beyond the outermost plane of the face of Ta", "r²SCAN": {"guest_to_neighbours_A": {"Ta": [2.72, 2.72, 3.04, 3.17]}, "largest_move_of_the_host_A": 0.08, "guest_Bader_charge_e": 0.46, "guest_Hirshfeld_moment_muB": 0.95, "change_in_work_function_eV": -1.22, "segregation_energy_eV": 0.54}, "PBEsol": {"guest_Hirshfeld_moment_muB": 0.0}, "RPBE": {"guest_Hirshfeld_moment_muB": 0.0}, "change_in_work_of_separation_eV_per_guest": {"r²SCAN": 0.41, "PBEsol": 0.64, "RPBE": 0.46}, "at_this_coverage": {"r²SCAN": {"J_m2": 0.1, "percent_of_the_clean_work": 2.0}}, "agreement": "The methods agree on the sign. In r²SCAN, PBEsol and RPBE it raises the work of this parting, which isn't the easiest. They span 0.23 eV, or 36% of the largest."}}, "structure": {"about": "The lowest form at the interface, relaxed in r²SCAN, in Å, from the guest outwards. The interface is normal to z.", "cell": [[8.186, 0.0, 0.0], [-2.729, 7.718, 0.0], [-0.627, 1.257, 22.919]], "atoms": "Zr 0.00 0.00 0.00; Mo 0.94 1.29 2.25; Mo -0.94 -1.30 2.25; Mo 0.93 -2.62 0.00; Mo 2.78 0.00 -0.02; Mo 0.92 1.31 -2.27; Mo -0.93 2.62 0.00; Mo -0.93 -1.31 -2.27; Mo -2.78 0.00 -0.01; Mo 1.82 -1.30 2.23; Mo -1.82 1.29 2.23; Mo 1.82 2.58 0.00; Mo -1.83 -2.59 0.01; Mo 1.83 -1.29 -2.24; Mo -1.84 1.30 -2.25; Mo 0.01 3.85 2.22; Mo 3.64 -2.57 0.00; Mo 3.64 1.29 -2.24; Mo -0.01 -3.86 -2.24; Mo -3.65 2.57 0.00; Mo 0.00 0.00 -4.47; Ta 0.03 -0.13 4.53; Mo 4.52 -1.28 2.22; Mo -4.55 1.29 2.22; Mo 2.73 -3.85 -2.24; Mo 4.55 -1.29 -2.24; Mo -2.73 3.87 2.24; Ta -0.80 2.51 4.53; Mo 0.90 -2.57 -4.47; Mo -2.73 0.00 -4.47; Mo -0.92 2.57 -4.47; Mo 2.73 0.00 -4.48; Mo 0.84 -2.68 4.48; Ta -2.77 0.09 4.57; Ta 2.72 -0.02 4.62; Mo -1.82 -2.57 -4.46; Mo 1.82 2.57 -4.47; Ta -1.91 -2.48 4.50; Ta 1.90 2.56 4.56; Ta 3.51 -2.59 4.53; Mo 3.64 -2.57 -4.47; Mo -3.64 2.58 -4.47; Ta -3.58 2.66 4.50; Mo 0.90 1.28 -6.68; Mo -0.91 -1.29 -6.70; Mo 1.81 -1.28 -6.68; Mo -1.81 1.29 -6.68; Mo 5.45 -3.86 -2.23; Mo -5.47 3.86 2.22; Ta 1.16 0.90 6.99; Ta -1.41 -0.21 7.04; Ta 1.36 -1.96 6.97; Mo -0.02 -3.85 -6.67; Mo 3.67 1.26 -6.69; Ta -1.64 2.75 7.07; Ta -1.39 -3.17 7.06; Ta 1.19 3.73 7.05; Mo 2.69 -3.83 -6.69; Mo 4.55 -1.30 -6.68; Ta 4.13 -1.17 7.00; Ta -4.30 1.66 7.00; Mo 0.02 0.03 -8.93; Mo 1.81 2.58 -8.75; Mo 2.79 0.01 -8.90; Mo -0.93 2.64 -8.90; Ta -0.08 -1.13 9.29; Mo 0.83 -2.53 -8.97; Mo -2.66 -0.06 -8.97; Mo 5.45 -3.86 -6.69; Ta -0.15 1.76 9.31; Mo -1.85 -2.61 -8.93; Ta 2.62 -0.17 9.30; Ta -2.86 0.78 9.30; Mo 3.56 -2.59 -8.90; Mo -3.63 2.50 -8.90; Ta -2.81 -2.10 9.31; Ta 2.58 2.72 9.31; Ta 2.64 -3.06 9.29; Ta -2.84 3.68 9.29; Ta -0.85 -1.42 -11.29; Ta -0.93 1.38 -11.32; Ta 1.82 -0.56 -11.32; Ta 1.88 2.44 -11.34; Ta -3.71 0.60 -11.35; Ta 2.01 -3.44 -11.35; Ta -0.77 -4.23 -11.32; Ta 4.66 -2.28 -11.32"}, "notes_on_the_results": {"doubts": ["One added Mo atom has entered the first layer of Ta, so this interface isn't quite sharp, and further mixing wasn't tried."]}, "run_times": ["relaxations with the learned potential PET-MAD, which propose the guest's sites, 3 runs (87 to 128 atoms): 67 to 102 s each on 16 vCPUs (AMD EPYC, Intel Xeon).", "r²SCAN relaxation, 23 runs (87 to 129 atoms): 177 to 1,469 s each on 8 vCPUs (AMD EPYC, AMD EPYC 9755, Intel Xeon).", "r²SCAN single point, with a search for lower electronic states, in the DFT code, 2 runs (128 atoms): 340 to 463 s each on 16 vCPUs (AMD EPYC).", "PBEsol stresses of the perfect crystal, for its lattice, in the DFT code (1 atoms): 5 s on 16 vCPUs (AMD EPYC).", "PBEsol single point, with a search for lower electronic states, in the DFT code, 2 runs (128 atoms): 144 to 227 s each on 16 vCPUs (AMD EPYC).", "RPBE stresses of the perfect crystal, for its lattice, in the DFT code (1 atoms): 4 s on 16 vCPUs (AMD EPYC).", "RPBE single point, with a search for lower electronic states, in the DFT code, 2 runs (128 atoms): 100 to 154 s each on 16 vCPUs (AMD EPYC, Intel Xeon).", "r²SCAN single point, with a search for lower electronic states, in the DFT code, 8 runs (87 atoms): 755 to 3,428 s each on 8 vCPUs (AMD EPYC, Intel Xeon).", "PBEsol single point, with a search for lower electronic states, in the DFT code, 5 runs (87 atoms): 382 to 770 s each on 8 vCPUs (AMD EPYC, AMD EPYC 9755, Intel Xeon).", "RPBE single point, with a search for lower electronic states, in the DFT code, 5 runs (87 atoms): 315 to 909 s each on 8 vCPUs (AMD EPYC, AMD EPYC 9755, Intel Xeon).", "r²SCAN single point, with a search for lower electronic states, in the DFT code, in which at least one calculation stopped for want of memory, 5 runs (87 atoms): 217 to 2,020 s each on 8 vCPUs (AMD EPYC, AMD EPYC 9755, Intel Xeon).", "r²SCAN single point, with a search for lower electronic states, in the DFT code (87 atoms): 54 s on one H200.", "r²SCAN single point, with a search for lower electronic states, in the DFT code, 5 runs (87 to 88 atoms): 58 to 123 s each on one H100.", "r²SCAN relaxation, in which at least one calculation stopped for want of memory: 1,849 s on 8 vCPUs (Intel Xeon).", "r²SCAN relaxation (88 atoms): 34 s on one H100.", "PBEsol single point, with a search for lower electronic states, in the DFT code (88 atoms): 23 s on one H100.", "RPBE single point, with a search for lower electronic states, in the DFT code (88 atoms): 58 s on one H100."]}